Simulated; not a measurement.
{"series": "HCOOH* → COOH* + H* on Rh(211)", "what_changes": "the layer that covers the face", "about": "These values are gathered from the members' own records, and the series may have further members that aren't given here. A pair of members is compared in the methods that have both. The methods disagree on it if two put it in opposite orders, each by more than any stated margin, and it's otherwise too close to tell if one is within that margin. Signs are counted likewise. A percentage is null where the mean size is within the margin. Agreement between methods doesn't show that they're right.", "quantities": [{"quantity": "the top above the free molecule, in eV", "methods_and_checks": ["Plane-wave PAW DFT. rev-vdW-DF2 made the structures and vibrations, from starts that learned potentials proposed, and r²SCAN+rVV10, optB88-vdW and RPBE are single points on those structures. optB88-vdW is close kin to rev-vdW-DF2, so their agreement shows little. RPBE has no dispersion, so it binds large fragments too weakly, to the slab and to each other. A star marks what is adsorbed. Energies are electronic, with no zero-point energy unless they say so. PET-MAD ran with D3 dispersion. A covered cell keeps its whole layer, and no barrier to getting through that is counted. Against 15 barriers of small molecules on Ru, Rh, Ir and NiAl, derived from measurements (three are those of functionals that match molecular beams, one of them RPBE), the mean absolute error was 0.41 eV (46% of the mean size) in rev-vdW-DF2, 0.50 (55%) in r²SCAN+rVV10, 0.35 (39%) in optB88-vdW and 0.16 (18%) in RPBE. On average rev-vdW-DF2 put the 7 from the gas 0.56 eV (77%) too low, the 5 splittings on the surface 0.29 eV (31%) too low and the 3 recombinations 0.28 eV (22%) too high. In rev-vdW-DF2, 29 differences between them of over 0.2 eV (0.87 on average) were 58% off, and 86% had the right sign. So rev-vdW-DF2 missed our pass mark (0.2 eV and 25%, with differences under 50% off and 85% right in sign). RPBE met it. Trends between faces are barely tested. No measured case had a halogen, a precursor or a large ligand, or was on Mo or a silicide. That check is of clean faces. Among spectators only two values were checked, water's binding among O on Ru and CO's barrier to burning among O on Rh (with 0.44 of a layer, against the measured 0.5), and the mean absolute error was 0.18 eV (20% of the mean size) in rev-vdW-DF2, 0.33 (37%) in r²SCAN+rVV10, 0.18 (21%) in optB88-vdW and 0.27 (30%) in RPBE. These are too few for a pass."], "members": [{"member": "none", "rev-vdW-DF2": -0.84, "r²SCAN+rVV10": -1.11, "optB88-vdW": -0.8, "RPBE": -0.13}, {"member": "(Cp)*, 3 in the cell, or 1.7 a nm² (Cp is cyclopentadienyl, C5H5)", "note": "The saddle's mode hardly changes the reacting C–H distance, so it's mainly another motion, such as a turn, a slide or an approach to the slab. Its own record lists doubts. ", "r²SCAN+rVV10": -0.84, "optB88-vdW": -0.52, "RPBE": 0.56}, {"member": "(EtCp)*, 3 in the cell, or 1.7 a nm² (EtCp is ethylcyclopentadienyl, C7H9)", "note": "Its own record lists doubts.", "rev-vdW-DF2": -0.83, "r²SCAN+rVV10": -1.1, "optB88-vdW": -0.82, "RPBE": -0.06}, {"member": "(MeCp)*, 3 in the cell, or 1.7 a nm² (MeCp is methylcyclopentadienyl, C6H7)", "note": "On the lowest proposed path DFT found no saddle, and its start relaxed straight to the products. Its own record lists doubts. ", "r²SCAN+rVV10": -1.22, "optB88-vdW": -0.93, "RPBE": -0.15}, {"member": "acac*, 3 in the cell, or 1.7 a nm² (acac is acetylacetonate, C5H7O2)", "note": "On the lowest proposed path DFT found no saddle, and its start relaxed straight to the products. Its own record lists doubts.", "rev-vdW-DF2": -0.77, "r²SCAN+rVV10": -1.07, "optB88-vdW": -0.71, "RPBE": 0.08}, {"member": "hfac*, 3 in the cell, or 1.7 a nm² (hfac is hexafluoroacetylacetonate, C5HO2F6)", "note": "The saddle's mode hardly changes the reacting C–H distance, so it's mainly another motion, such as a turn, a slide or an approach to the slab. Its own record lists doubts. ", "rev-vdW-DF2": -0.65, "r²SCAN+rVV10": -0.87, "optB88-vdW": -0.7, "RPBE": 0.31}, {"member": "CH2CHCH2*, 3 in the cell, or 2.8 a nm²", "note": "Its own record lists doubts. ", "rev-vdW-DF2": -0.3, "r²SCAN+rVV10": -0.57, "optB88-vdW": -0.3, "RPBE": 0.79}, {"member": "Cl*, 6 in the cell, or 5.6 a nm²", "note": "Its own record lists doubts.", "rev-vdW-DF2": 0.03, "r²SCAN+rVV10": -0.19, "optB88-vdW": 0.04, "RPBE": 0.98}, {"member": "CO*, 10 in the cell, or 9.4 a nm²", "note": "Its own record lists doubts.", "rev-vdW-DF2": 0.22, "r²SCAN+rVV10": -0.05, "optB88-vdW": 0.28, "RPBE": 1.57}]}]}